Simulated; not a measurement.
{"formula": "Cs4AgAuP2", "space_group": "C2/m", "property": "Mössbauer parameters", "of": {"nucleus": "197Au"}, "method": {"name": "r²SCAN+rVV10", "program": "dft", "known_error": "Those of linear gold(I) were 11 to 38% too small, and those of square-planar gold(III) up to 1.9 mm/s off, most of all where the measured one is near zero."}, "notes": ["Spin–orbit coupling is left out, which can move the gradients at and beside Au. In our tests it moved some heavy elements' by next to nothing, and Bi's in Bi₂Se₃ by over half.", "The line was fitted to shifts from −1.47 to +2.45 mm/s, so one outside that range may be further off."], "caution": "The crystal's structure or ground state is in some doubt; see the notes after the results.", "structure": {"cell": {"a": 7.816, "b": 10.862, "c": 6.333, "beta": 90.23}, "sites": [["Cs", "8j", 0.146, 0.3287, 0.7488], ["Ag", "2a", 0, 0, 0], ["Au", "2c", 0, 0, 0.5], ["P", "4i", 0.2346, 0, 0.747]], "relaxed_in": "r²SCAN+rVV10", "starting_structure": "a calculated one from the Open Quantum Materials Database"}, "values": {"sites": {"Au": {"isomer_shift_mm_per_s": null, "quadrupole_splitting_mm_per_s": -6.32, "Vzz_1e21_V_per_m2": -59.6, "asymmetry": 0.0, "Vzz_axis": "towards a neighbouring P"}}}, "ground_state": {"method": "r²SCAN+rVV10", "program": "dft", "energy_above_hull_meV_per_atom": 0, "magnetic_order": "none"}, "notes_on_the_results": {"notes": ["The parameters are for atoms at rest. Velocities are for the γ ray of 77.3 keV. The splitting has the sign of eQVzz, for the ground level's tabulated quadrupole moment Q of +547 mb (Stone, IAEA, INDC(NDS)-0833, 2021).", "At Au the isomer shift comes out as +4.24 mm/s.", "By Löwdin's projections in the DFT code, Au's d orbitals hold 9.63 electrons, and dxy + dx²−y² − (dxz + dyz)/2 − dz² is +0.18, with z along the axis of Vzz. These counts move charge from anions to cations, so they compare only between sites with like neighbours, and to about 0.03 electron. A positive imbalance makes Vzz more positive, but uneven p orbitals, which aren't counted, often outweigh it.", "The isomer shift is against a source in Pt, from the density at the nucleus by a straight line that is fitted to the measured shifts of 12 sites. It misses those by nearly a fifth of their range, so the shift isn't given as a value.", "The remaining notes are on the crystal's structure and ground state.", "At its size, the gap in r²SCAN+rVV10 is typically 20 to 40% too narrow, by our tests, and can be under half the real one."]}, "run_times": {"this_property": ["r²SCAN+rVV10 single point with electric field gradients (8 atoms, 144 k-points): 36 s on 4 vCPUs (Intel Xeon).", "r²SCAN+rVV10 single point (8 atoms, 144 k-points): 44 s on 4 vCPUs (Intel Xeon).", "Together these used 5.3 vCPU-minutes."]}}